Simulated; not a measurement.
{"formula": "SiSe2", "space_group": "I4/mcm", "property": "Seebeck coefficient against doping and temperature", "of": {"carriers": "holes"}, "method": {"name": "Boltzmann equation at a constant relaxation time, on r²SCAN's bands with spin–orbit coupling and without rVV10", "program": "The DFT code and BoltzTraP2 26.3.1", "known_error": "In our only tests with gaps over 1 eV in r²SCAN, on three oxides and TiCoSb, whose gaps reach 2.2 eV, it fell short of all 14 measured coefficients, typically by a third."}, "notes": ["BoltzTraP2 interpolated the bands from 105 k-points that symmetry leaves distinct, and misses further points near the edges by about 1 meV.", "Each mass is that of one parabolic band with as many holes and the same conductivity or Seebeck coefficient.", "The values without an axis are for grains of all orientations side by side.", "While one sign of carrier conducts, the coefficient depends on how the relaxation time changes with energy, and not on its length. The second set of values has scattering in proportion to the density of states, which in doped crystals missed measurements by more, nearly always falling short, and sometimes had the wrong sign.", "The highest power factor is sought among the dopings of 10¹⁷ to 10²¹ per cm³ that give the coefficient the carriers' own sign, and leave the Fermi level within 0.5 eV of the gap.", "Doping only moves the Fermi level in the static crystal's bands, which is crude at 10²¹ per cm³. Phonon drag and polarons are left out, and whether the crystal can be so doped or so heated isn't calculated.", "The remaining notes are on the crystal's structure and ground state.", "The gap in r²SCAN+rVV10 is typically 20 to 30% too narrow, by our tests."], "caution": "The crystal's structure or ground state is in some doubt; see the notes after the results.", "structure": {"cell": {"a": 7.822, "c": 5.91}, "sites": [["Si", "4b", 0, 0.5, 0.25], ["Se", "8h", 0.1573, 0.6573, 0]], "relaxed_in": "r²SCAN+rVV10", "starting_structure": "a calculated one from the Materials Project"}, "values": {"net_doping_per_cm3": [1e+18, 1e+19, 1e+20, 1e+21], "seebeck_coefficient_microvolt_per_K": {"300 K": [550, 353, 169, 58], "600 K": [648, 450, 258, 104], "900 K": [706, 508, 313, 138]}, "seebeck_coefficient_with_scattering_by_density_of_states_microvolt_per_K": {"300 K": [495, 300, 124, 18], "600 K": [586, 388, 198, 58], "900 K": [642, 444, 251, 91]}, "seebeck_coefficient_by_axis_microvolt_per_K": {"a": {"300 K": [546, 349, 164, 47], "600 K": [636, 439, 246, 88], "900 K": [690, 492, 296, 121]}, "c": {"300 K": [556, 359, 176, 69], "600 K": [664, 466, 275, 121], "900 K": [726, 528, 333, 154]}}, "conductivity_over_relaxation_time_1e18_per_ohm_m_s": {"300 K": [0.018, 0.18, 1.8, 15], "600 K": [0.017, 0.17, 1.7, 15], "900 K": [0.016, 0.16, 1.5, 14]}, "conductivity_over_relaxation_time_by_axis_1e18_per_ohm_m_s": {"a": {"300 K": [0.016, 0.16, 1.6, 12], "600 K": [0.015, 0.14, 1.4, 11], "900 K": [0.013, 0.13, 1.2, 10]}, "c": {"300 K": [0.021, 0.21, 2.1, 22], "600 K": [0.021, 0.21, 2.1, 22], "900 K": [0.022, 0.22, 2.2, 22]}}, "fermi_level_below_the_valence_band_top_eV": {"300 K": [-0.1, -0.04, 0.04, 0.21], "600 K": [-0.26, -0.14, -0.01, 0.19], "900 K": [-0.44, -0.26, -0.08, 0.17]}, "conductivity_mass_in_electron_masses": {"300 K": [1.6, 1.6, 1.6, 1.8], "600 K": [1.7, 1.7, 1.7, 1.9], "900 K": [1.8, 1.8, 1.8, 2.0]}, "seebeck_mass_in_electron_masses": {"300 K": [1.5, 1.5, 1.6, 2.0], "600 K": [1.7, 1.7, 1.7, 1.9], "900 K": [1.7, 1.7, 1.8, 1.8]}, "highest_power_factor_over_relaxation_time_1e10_W_per_m_K2_s": {"300 K": 5.2, "600 K": 16, "900 K": 27}, "doping_at_that_power_factor_per_cm3": {"300 K": 2e+20, "600 K": 8e+20, "900 K": 9e+20}, "seebeck_coefficient_at_that_power_factor_microvolt_per_K": {"300 K": 128, "600 K": 117, "900 K": 148}, "gap_of_these_bands_eV": 1.94}, "ground_state": {"method": "r²SCAN+rVV10", "program": "dft", "energy_above_hull_meV_per_atom": 30, "magnetic_order": "none"}, "notes_on_the_results": {"notes": ["The bands have a gap of 1.94 eV, against a gap of 1.94 eV without spin–orbit coupling.", "Within 0.3 eV of their top, the valence bands have maxima at the zone-boundary point k = (1, 0, 0) (one valley). Here k is in the reciprocal axes of the conventional cell. Valleys with a barrier of under 15 meV between them count as one.", "The remaining notes are on the crystal's structure and ground state.", "The crystal lies 30 meV per atom above another structure of this formula, one built by analogy with a form of SiS₂, in space group P2_1/c, whose strongest bonds, judged by their lengths, form layers."]}, "run_times": {"this_property": ["r²SCAN single point, 2 runs (6 atoms): 5 s (45 k-points) and 7 s (256 k-points) on 4 vCPUs (AMD EPYC).", "r²SCAN single point with band energies, 3 runs (6 atoms, 45 k-points): from 5 s (bands at 25 k-points) to 10 s (bands at 60 k-points) on 4 vCPUs (AMD EPYC), summing to 22 s.", "r²SCAN+SOC single point with band energies, 2 runs (6 atoms, 45 k-points): 7 s (bands at 36 k-points) and 16 s (bands at 77 k-points) on 16 vCPUs (AMD EPYC).", "r²SCAN+SOC single point with band energies (6 atoms, 45 k-points, bands at 16 k-points): 12 s on 4 vCPUs (Intel Xeon).", "BoltzTraP2, band interpolation and Boltzmann transport (6 atoms, 6 bands, 105 irreducible k-points): 3 s on 4 vCPUs (AMD EPYC).", "BoltzTraP2, band interpolation and search for valleys (6 atoms, 6 bands, 105 irreducible k-points): 2 s on 4 vCPUs (AMD EPYC).", "Together these used 9.5 vCPU-minutes."]}}